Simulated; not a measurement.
{"formula": "LaC2", "space_group": "C2/c", "property": "optical response and colour of a metal", "method": {"name": "r²SCAN", "program": "dft", "known_error": "In our tests on 21 metals, its reflectance near 633 nm missed the measured one by 4 percentage points in the median, but by 19 to 28 in copper, TiN and AuAl₂, and in an earlier test by 38 in VN."}, "notes": ["The spectrum is that of independent particles, without local fields or spin–orbit coupling. The free electrons' damping isn't calculated, but taken as 0.1 eV. The transitions between bands are smeared by 0.1 eV, and their lifetimes, which would smooth peaks and dips, are left out.", "A reflectance is a flat surface's at normal incidence, and the colour is that of its mirror reflection in daylight. They and ε are means over polarisations. The film is free-standing and has that mean ε, and the sunlight is AM1.5G. The sphere is far smaller than the wavelength, and a value for a range is a mean over photon energy. The dip is the lowest clear local minimum from 390 to 750 nm, and its place is only rough.", "r²SCAN misplaces the f levels of La, so the transitions from or to them are unreliable.", "The lowest plasmon is taken as the first energy at which ε₁ rises through zero with an ε₂ under 2, or under 5 if that zero is sharp. The strongest peak of energy loss can lie far higher."], "structure": {"cell": {"a": 6.865, "b": 4.402, "c": 7.116, "beta": 105.36}, "sites": [["La", "4e", 0, 0.1972, 0.25], ["C", "8f", 0.2055, 0.3636, 0.9501]], "relaxed_in": "r²SCAN", "starting_structure": "a calculated one from the Alexandria database"}, "values": {"unscreened_plasma_energy_of_free_electrons_eV": 4.55, "least_unscreened_plasma_energy_over_polarisations_eV": 3.52, "polarisation_of_plasmon_and_onset": "in the direction in which the crystal conducts best", "lowest_plasmon_eV": 2.68, "interband_onset_eV": null, "width_of_clear_window_above_plasmon_eV": 0.21, "reflectance_percent": {"450 nm": 6, "550 nm": 60, "633 nm": 75, "650 nm": 76}, "permittivity_at_633_nm": {"ε1": -4.9, "ε2": 2.5}, "dip_in_reflectance": {"wavelength_nm": 440, "reflectance_percent": 6}, "interband_ε2": {"0.5 eV": 45, "0.75 eV": 13, "1 eV": 5.0, "1.25 eV": 5.7, "1.5 eV": 8.0, "2 eV": 2.1, "3 eV": 1.9, "5 eV": 2.1}, "plasmonic_quality_−ε1/ε2_at_633_nm": 2.0, "colour_CIELAB": {"L*": 81, "a*": -3, "b*": 64, "C*": 64}, "sunlight_absorbed_by_an_opaque_piece_percent": 36, "daylight_through_a_10_nm_film_percent": 79, "width_of_hyperbolic_range_eV": 0.0, "absorption_of_a_small_sphere_in_water_um2_per_um3": {"400 to 700 nm": 50, "700 to 1350 nm": 6.8}, "mean_interband_ε2_from_800_to_2500_nm": 12}, "ground_state": {"method": "r²SCAN", "program": "dft", "energy_above_hull_meV_per_atom": 0, "magnetic_order": "none"}, "notes_on_the_results": {"notes": ["The free electrons' plasma energy is 4.55 eV (5.2 at 29° from a, 4.7 along b and 3.5 at 14° from c). The plasmon is given for light polarised in the direction in which the crystal conducts best. With the transitions between bands, the lowest plasmon lies at 2.68 eV, where that polarisation's ε₁ rises through zero and ε₂, with the free electrons' part, is 0.69.", "Up to 8 eV, the mean ε₂ of the transitions between bands has local peaks of 9.4 at 1.4 eV and 2.8 at 3.3 eV. For light polarised in the direction in which the crystal conducts best, the ε₂ of the transitions between bands is already over 1 at 0.3 eV, the lowest energy that is looked at, so no onset is given. But it falls under 1 higher up. Counting only energies below 5 eV, it stays there longest from 2.11 eV, and that stretch ends at 2.89 eV. It stays under 1 from the plasmon up to 2.89 eV, which is a clear window of 0.21 eV.", "At 633 nm, by axis, ε is −5.6 + 3.0i at 50° from c, −4.8 + 1.7i along b and −4.4 + 2.8i at 34° from a. Depending on the polarisation, the reflectance runs from 60 to 85%, a contrast of 25 points.", "Between 0.5 and 5 eV, a small sphere of it in water absorbs with its most prominent peak at 2.11 eV, where its cross-section for each volume is 137 μm² per μm³ and ε is −3.5 + 1.1i for the polarisation that absorbs most. The sphere's plasmon needs ε₁ near −3.5 and a small ε₂.", "From 1.09 eV to 1.41 eV, ε₁ is negative for one polarisation and positive for another, and that is the widest of several such stretches. But to count as hyperbolic it has to be larger in size than ε₂ in both, and no such range is 0.05 eV wide. Within that stretch it comes nearest at 1.24 eV, where ε is −21 + 3.2i perpendicular to the bc plane and 7.2 + 11i along c."]}, "run_times": {"this_property": ["r²SCAN single point with independent-particle optics (6 atoms, 605 k-points, 76 bands, k·p interpolation between the k-points): 69 s on 4 vCPUs (AMD EPYC)."]}}